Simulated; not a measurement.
{"formula": "BaLa2ZnO5", "space_group": "I4/mcm", "property": "the electronic and static permittivities, Born charges and optical vibrations at Γ", "method": {"name": "the dielectric response, starting from the crystal as relaxed in PBE0", "program": "our DFT code", "run_in": "PBE0", "as_run": ["Our DFT code calculated the response to a field and the vibrations at Γ by perturbation theory in PBE0, for the relaxed crystal. The force constants come from a coarser k-mesh than usual, and are corrected by the change that r²SCAN shows between the two."], "by_quantity": ["birefringence: PBE0, of the electrons alone, at long wavelengths; in size", "refractive index: PBE0, of the electrons alone, at long wavelengths"], "in_general": "Perturbation theory gives the electronic permittivity and, except in most magnets, the Born charges. Where it can't take the ground state's functional, another stands in. Harmonic vibrations give the ions' part. Against measurements, r²SCAN's electronic permittivity was typically 5% off (HSE06's 2%), at worst 31% high or 66% low, and the top frequency 3%. Across 120 crystals, r²SCAN's static permittivity was typically 4% off below 20, and 21% above. Our DFT code gives the electrons' response and force constants. A repeat uses VASP. Our own scripts take slopes where runs give only forces or Berry phases, impose symmetry and sum rules, find the modes, and apply Gonze and Lee's formulas."}, "notes": ["Our DFT code calculated the response to a field and the vibrations at Γ by perturbation theory in PBE0, for the relaxed crystal. The force constants come from a coarser k-mesh than usual, and are corrected by the change that r²SCAN shows between the two."], "structure": {"cell": {"a": 6.892, "c": 11.589}, "sites": [["Ba", "4a", 0, 0, 0.25], ["La", "8h", 0.1751, 0.6751, 0], ["Zn", "4b", 0, 0.5, 0.25], ["O", "4c", 0, 0, 0], ["O", "16l", 0.1451, 0.6451, 0.3668]], "relaxed_in": "PBE0", "starting_structure": "a measured one from the Crystallography Open Database"}, "values": {"electronic_permittivity": 4.14, "static_permittivity": 32.8, "refractive_index": 2.035, "birefringence": 0.02, "lowest_optical_vibration_at_Γ_in_cm⁻¹": 63, "highest_vibration_at_Γ_without_the_longitudinal_shift_in_cm⁻¹": 631, "highest_vibration_at_Γ_with_the_longitudinal_shift_in_cm⁻¹": 638}, "notes_on_the_results": {"notes": ["Electronic permittivity ε∞, with the ions held: 4.17 in the plane of a and b and 4.09 along c, with a mean of 4.14. Well below the gap and above the vibrations, the mean gives a refractive index of 2.035, and the birefringence is 0.020, with the lower index for a field along c.", "Born charges in e, as means over directions: Ba +2.69 (principal values +2.52, +2.52 and +3.04), La +4.07 (principal values +3.57, +4.12 and +4.54), Zn +2.03 (principal values +1.74, +1.74 and +2.60), O1 −2.69 (principal values −3.04, −3.04 and −2.00), O2 −2.54 (principal values −3.15, −2.26 and −2.22).", "Static permittivity, with the ions free and the cell held: 35.6 in the plane of a and b and 27.4 along c, with a mean of 32.8. Of the 28.7 that the ions add to the mean, 10.6 comes from the vibration at 131 cm⁻¹ (kinetic energy 44% La, 29% O and 27% Zn), 4.65 from that at 162 cm⁻¹ (55% La and 44% O) and 3.96 from that at 98 cm⁻¹ (69% Ba and 16% O). The lowest vibration that adds 0.1 or more is at 90 cm⁻¹ (71% Ba and 24% La), and adds 1.46. The polar vibrations' mean frequency, weighted by what each adds and taken over inverse squares, is 136 cm⁻¹.", "Optical vibrations at Γ, without the longitudinal shift, run from 63 to 631 cm⁻¹, and number 51. The lowest one's kinetic energy is 77% Ba and 22% La, and the highest one's 100% O. With the field that a long polar wave brings, the highest frequency in any direction is 638 cm⁻¹, and that vibration's kinetic energy is 87% O."]}, "run_times": {"this_calculation": ["Our DFT code, PBE0 DFPT Γ-point phonons with their ground state (18 atoms, 16 k-points): 11 min on 16 vCPUs (AMD EPYC).", "Our DFT code, r²SCAN DFPT Γ-point phonons with their ground state, 2 runs (18 atoms): 11 s (16 k-points) and 50 s (32 k-points) on 16 vCPUs.", "Our DFT code, PBE0 single point (18 atoms, 16 k-points): 14 s on 16 vCPUs (AMD EPYC).", "Our DFT code, PBE0 DFPT permittivity and Born charges with their ground state (18 atoms, 16 k-points): 2.8 min on 16 vCPUs (Intel Xeon).", "Together these used 4.1 vCPU-hours."]}}